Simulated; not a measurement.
{"formula": "ZrBr3", "space_group": "P6_3/mcm", "property": "effective masses", "method": {"name": "r²SCAN+rVV10 without spin–orbit coupling or phonons, as the bare bands' conductivity masses, averaged over each edge's carriers at 300 K", "program": "Our DFT code and BoltzTraP2 26.3.1", "known_error": "We have no test on magnets, whose masses depend strongly on the functional."}, "notes": ["A carrier's mass is the harmonic mean over directions.", "The distance to the next band is the least at one k-point, among the states within 0.1 eV of the edge.", "Spin–orbit coupling splits a degenerate valence top, and can make the holes' density-of-states mass lighter.", "The moments are held in their order, which a real crystal may have lost at 300 K. Another order, even of nearly the same energy, can halve or double a heavy mass.", "The remaining notes are on the crystal's structure and ground state.", "r²SCAN+rVV10 can choose the wrong magnetic order, or give one to a crystal that really has none."], "caution": "Some of these results are doubtful; see the notes after them.", "values": {"electron_mass_mₑ": 1.6, "electron_masses_by_direction_mₑ": {"in the ab plane": 1.3, "along c": 2.7}, "electron_density_of_states_mass_mₑ": 3.4, "effective_density_of_conduction_states_at_300_K_per_cm3": 1.6e+20, "distance_to_the_next_conduction_band_of_its_spin_eV": 0.0, "hole_mass_mₑ": 0.16, "hole_masses_by_direction_mₑ": {"in the ab plane": 19, "along c": 0.053}, "hole_density_of_states_mass_mₑ": 2.3, "effective_density_of_valence_states_at_300_K_per_cm3": 8.6e+19, "distance_to_the_next_valence_band_of_its_spin_eV": 0.0}, "structure": {"cell": {"a": 6.748, "c": 6.211}, "sites": [["Zr", "2b", 0, 0, 0], ["Br", "6g", 0.3267, 0, 0.25]], "relaxed_in": "r²SCAN+rVV10", "starting_structure": "a calculated one from the Materials Project"}, "ground_state": {"method": "r²SCAN+rVV10", "program": "our DFT code", "energy_above_hull_meV_per_atom": 0, "magnetic_order": "antiferromagnetic"}, "repeats": [{"of": "a calculation of effective masses", "report": ["Carrier masses, on the structure that our DFT code relaxed, by BoltzTraP2 on VASP's bands in r²SCAN+rVV10 without spin–orbit coupling, whose gap is 0.13 eV. They are averaged over the carriers in all of a band edge's valleys at 300 K, with one relaxation time.", "Electrons: 1.31 mₑ in the ab plane and 2.71 along c, with a harmonic mean of 1.58. Their density-of-states mass, with all bands and valleys, is 3.41 mₑ. At the edge's own wavevector, the next band of its spin lies 0.44 eV higher. Among the states within 0.1 eV of the edge, that vertical distance falls to zero.", "Holes: 17.9 mₑ in the ab plane and 0.048 along c, with a harmonic mean of 0.14. Their density-of-states mass, with all bands and valleys, is 2.20 mₑ. Two bands of one spin meet at the edge.", "The magnetic cell is twice as large as the crystal's primitive cell. That folds the bands, so the next band can be the same one, brought from another wavevector.", "Each run chooses its own uniform k-mesh, which here has 108 points, so part of any difference from another run may be the mesh's."], "run_times": {"this_calculation": ["BoltzTraP2, band interpolation and Boltzmann transport (16 atoms, 24 bands, 658 irreducible k-points): 16 s on 4 vCPUs (AMD EPYC)."]}}], "notes_on_the_results": {"notes": ["Two bands of one spin meet at the valence top.", "The gap of these bands, 0.15 eV, is well under HSE06's, 0.87, so a light band's mass is probably too light.", "The magnetic cell is twice as large as the crystal's primitive cell. That folds the bands, so the next band can be the same one, brought from another wavevector.", "The remaining notes are on the crystal's structure and ground state.", "In r²SCAN+rVV10, a gap as narrow as this crystal's is often half the real one, or less."]}, "run_times": {"this_property": ["Our DFT code, r²SCAN+rVV10 single point with band energies, 6 runs (16 atoms, 256 k-points, spin-polarised): from 21 s (bands at 28 k-points) to 52 s (bands at 320 k-points) on 16 vCPUs (AMD EPYC), summing to 3.9 min.", "BoltzTraP2, band interpolation and Boltzmann transport (16 atoms, 24 bands, 658 irreducible k-points): 16 s on 4 vCPUs (Intel Xeon).", "Together these used 63 vCPU-minutes."]}}